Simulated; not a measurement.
{"formula": "Cs4Re6(CN)4S9", "space_group": "P-1", "property": "refractive index and optical absorption", "method": {"name": "r²SCAN+rVV10 by independent particles, moved to HSE06's gap, without excitons, local fields, phonons or spin–orbit coupling", "program": "dft", "known_error": "In our tests on 54 crystals with direct gaps over 1.2 eV, it missed the refractive index measured below the gap by 3% on average, while Abbe numbers were about a quarter too high, and absorption near the edge was often only half the measured."}, "notes": ["If p, d or f levels of Re form a band edge, spin–orbit coupling mixes them, which can brighten a weak or forbidden transition, though not one that parity forbids, and can shrink the spread between polarisations.", "The onsets share the error of HSE06's gap. In our tests on 150 semiconductors to which it gave 1 to 4 eV, HSE06 missed the measured gap by 0.3 eV on average, and was up to about 1 eV too narrow in ionic ones.", "Coordinates of k are in the reciprocal axes of the conventional cell.", "The remaining notes are on the crystal's structure and ground state.", "The gap in r²SCAN+rVV10 is typically 20 to 30% too narrow, by our tests."], "caution": "Some of these results are doubtful; see the notes after them.", "structure": {"cell": {"a": 9.886, "b": 9.976, "c": 15.073, "alpha": 102.6, "beta": 107.82, "gamma": 101.45}, "sites": [["Cs", "2i", 0.0956, 0.2924, 0.098], ["Cs", "2i", 0.0998, 0.8199, 0.5906], ["Cs", "2i", 0.2622, 0.3963, 0.8046], ["Cs", "2i", 0.2755, 0.8343, 0.2591], ["Re", "2i", 0.3291, 0.5139, 0.4153], ["Re", "2i", 0.3304, 0.0493, 0.9471], ["Re", "2i", 0.3899, 0.3627, 0.5341], ["Re", "2i", 0.3877, 0.8297, 0], ["Re", "2i", 0.4911, 0.642, 0.5987], ["Re", "2i", 0.4911, 0.915, 0.8751], ["C", "2i", 0.1377, 0.5333, 0.3185], ["C", "2i", 0.1391, 0.1062, 0.8841], ["C", "2i", 0.2581, 0.2125, 0.5733], ["C", "2i", 0.2622, 0.64, 0.0071], ["N", "2i", 0.0364, 0.1429, 0.848], ["N", "2i", 0.0357, 0.5476, 0.2613], ["N", "2i", 0.1766, 0.1368, 0.5953], ["N", "2i", 0.1935, 0.5367, 0.0148], ["S", "2i", 0.2292, 0.5134, 0.5429], ["S", "2i", 0.2292, 0.8076, 0.8371], ["S", "2i", 0.246, 0.2549, 0.3614], ["S", "2i", 0.2441, 0.968, 0.0639], ["S", "2i", 0.4386, 0.128, 0.8381], ["S", "2i", 0.4359, 0.7709, 0.4802], ["S", "2i", 0.4539, 0.2823, 0.0664], ["S", "2i", 0.4509, 0.5094, 0.2982], ["S", "2i", 0.4712, 0.8436, 0.7082]], "relaxed_in": "r²SCAN+rVV10", "starting_structure": "a calculated one from the Materials Project"}, "values": {"refractive_index_at_long_wavelengths": 2.4, "electronic_permittivity": 5.74, "refractive_index_at_589_nm": 2.68, "refractive_index_at_589_nm_by_polarisation": {"at 23° from b": 2.51, "nearly perpendicular to the bc plane": 2.52, "at 34° from c": 3.0}, "birefringence_at_long_wavelengths": 0.158, "birefringence_at_589_nm": 0.49, "abbe_number": null, "onset_of_direct_absorption_at_1_per_μm_eV": 2.32, "onset_above_band_gap_eV": 0.12, "onset_of_direct_absorption_at_10_per_μm_eV": 2.38, "direct_absorption_at_589_nm_per_μm": 0, "efficiency_of_an_ideal_solar_cell_0.5_μm_thick_by_direct_absorption_percent": 15.4}, "ground_state": {"method": "r²SCAN+rVV10", "program": "dft", "energy_above_hull_meV_per_atom": 0, "magnetic_order": "none"}, "notes_on_the_results": {"notes": ["Every transition is moved up by 0.55 eV, which makes the least direct gap 2.27 eV, as in HSE06. The band gap in HSE06 is 2.20 eV, and without phonons nothing is absorbed between the two.", "The transition across r²SCAN+rVV10's least direct gap, at the zone-boundary point k = (−0.5, 0.5, 0.5), is weak: its Kane energy 2|p|²/m is 0.02 eV, as a mean over polarisations. The first transition at that point whose mean Kane energy is 1 eV or more lies 1.55 eV higher.", "Some polarisation reaches 1 per μm at 2.30 eV, and each has done so by 2.64 eV. But they don't all reach it at once until 2.86 eV.", "Up to 9 eV, the mean ε₂, smoothed by 0.1 eV, has 6 peaks, of which the lowest in energy and the most prominent are 2.2 at 2.5 eV, 7.2 at 3.9 eV, 10 at 5.4 eV and 8.3 at 6.8 eV.", "The mean index doesn't rise from 656 nm to 486, where it is 2.59 and 2.50, so it has no Abbe number.", "Sunlight (AM1.5G) offers 10.7 mA/cm² above the band gap of 2.20 eV, of which a film 500 nm thick on a mirror, with no reflection at its front, absorbs 8.9 by direct transitions. With only the radiative loss of a perfect absorber with that gap, a film's efficiency would be 15.4%.", "Spin–orbit coupling, which is left out, narrows the least direct gap by 0.10 eV, and may move the onsets by as much."]}, "run_times": {"this_property": ["HSE06 single point with band energies (54 atoms, 4 k-points, bands at 6 k-points): 69 s on 32 vCPUs (AMD EPYC).", "r²SCAN+rVV10 single point with independent-particle optics (54 atoms, 18 k-points, 516 bands, k·p interpolation between the k-points): 2.6 min on 16 vCPUs (AMD EPYC).", "r²SCAN+rVV10 single point with independent-particle optics (54 atoms, 18 k-points, 1 k-point for the optics, 152 empty bands): 1.9 min on 16 vCPUs (AMD EPYC).", "Together these used 1.8 vCPU-hours."]}}